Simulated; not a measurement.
{"formula": "Y6MoO12", "space_group": "R-3", "property": "Bader charges", "method": {"name": "r²SCAN, with Bader's analysis of the density", "program": "our DFT code", "known_error": "In our tests on over 100 crystals, our DFT code's and VASP's mean charges of an element differed by 0.01 e in the median, and by about 0.3 e at most, in perchlorates, where our DFT code's match a calculation with all the electrons."}, "notes": ["Sites are numbered by element in the order of the structure's list, and are given only where an element's atoms differ by 0.05 e or more.", "A Bader charge is not an oxidation state: in a salt it's usually smaller, and in an alloy it also counts how the atoms share the space.", "Our own script averages the atoms' charges, and gives any maximum of the density on a bond between two like atoms of a non-metal or metalloid to those atoms.", "The remaining notes are on the crystal's structure and ground state.", "The gap in r²SCAN is typically 20 to 30% too narrow, by our tests."], "values": {"mean_charges_e": {"Y": 2.24, "Mo": 2.91, "O": -1.36}, "charges_of_unlike_sites_e": {"O1": -1.44, "O2": -1.28}, "mean_basin_volumes_Å3": {"Y": 12.4, "Mo": 8.6, "O": 14.4}}, "structure": {"cell": {"a": 9.75, "c": 9.326}, "sites": [["Y", "18f", 0.0424, 0.2551, 0.6439], ["Mo", "3a", 0, 0, 0], ["O", "18f", 0.032, 0.2235, 0.4003], ["O", "18f", 0.0382, 0.1828, 0.888]], "relaxed_in": "r²SCAN", "starting_structure": "a calculated one from the Materials Cloud three-dimensional crystals database, as copied in the data set Massive Atomic Diversity"}, "ground_state": {"method": "r²SCAN", "program": "our DFT code", "energy_above_hull_meV_per_atom": 0, "magnetic_order": "none"}, "run_times": {"this_property": ["Our DFT code, r²SCAN single point with Bader charges (19 atoms, 160 k-points): 15 s on 4 vCPUs (AMD EPYC)."]}}